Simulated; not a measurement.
{"formula": "BiOSe", "space_group": "I4/mmm", "property": "elastic stiffness", "method": {"name": "r²SCAN, from the stresses under strains of about 1% with the atoms relaxed, at 0 K", "program": "dft", "known_error": "In our tests of r²SCAN on semiconductors and insulators without moments, the bulk modulus was typically 6% from the measured one (167 crystals), and the shear modulus 4%, mostly too high (57)."}, "notes": ["The constants are the independent ones, in Voigt's notation, with x along a and y in the plane of a and b.", "The values leave out spin–orbit coupling.", "The remaining notes are on the crystal's structure and ground state.", "The ground state's two gaps alone don't show whether spin–orbit coupling has inverted the bands.", "Without spin–orbit coupling, the gap in r²SCAN of a compound of Pb, Bi or Po can be far wider than the real one, as it is in PbTe and Bi₂Te₃.", "With spin–orbit coupling a gap in r²SCAN is usually too narrow, unless the bands are inverted, so it needn't be nearer the real one than the gap without."], "caution": "Some of these results are doubtful; see the notes after them.", "structure": {"cell": {"a": 3.994, "c": 15.541}, "sites": [["Bi", "4e", 0, 0, 0.1694], ["O", "4d", 0, 0.5, 0.25], ["Se", "4e", 0, 0, 0.4245]], "relaxed_in": "r²SCAN", "starting_structure": "a calculated one from the Alexandria database"}, "values": {"bulk_modulus_GPa": null, "shear_modulus_GPa": null, "young_modulus_GPa": null, "poisson_ratio": null, "elastically_stable": false, "elastic_constants_GPa": {"C11": 134, "C12": 74.7, "C13": 41.4, "C33": 120, "C44": -2.0, "C66": 61.8}, "density_g_per_cm3": 8.14}, "ground_state": {"method": "r²SCAN", "program": "dft", "energy_above_hull_meV_per_atom": 39, "magnetic_order": "none"}, "notes_on_the_results": {"notes": ["The crystal is mechanically unstable, and has no moduli: the strain ε₄ lowers its energy. That strain's stiffness is so near zero that a small error could reverse this."]}, "run_times": {"this_property": ["r²SCAN relaxation in a fixed cell for the elastic constants, 4 runs (6 atoms, 512 k-points): from 10 s (4 steps) to 19 s (6 steps) on 16 vCPUs (AMD EPYC), summing to 52 s.", "r²SCAN relaxation in a fixed cell for the elastic constants (6 atoms, 512 k-points, 2 steps): 10 s on 4 vCPUs (AMD EPYC).", "r²SCAN single point for the elastic constants (6 atoms, 512 k-points): 6 s on 4 vCPUs (AMD EPYC).", "Together these used 15 vCPU-minutes."]}}